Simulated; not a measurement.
{"reaction": "[Mo(H₂O)₆]³⁺ + C₂H₄O₇P₂⁴⁻ ⇌ [Mo(C₂H₄O₇P₂)(H₂O)₄]⁻ + 2 H₂O", "what": "Binding of C₂H₄O₇P₂⁴⁻, to give Mo(III) with 1 × 1-hydroxyethane-1,1-diphosphonate, at a net charge of −1", "ligand": {"name": "1-hydroxyethane-1,1-diphosphonate", "as_a_neutral_molecule": "C₂H₈O₇P₂", "SMILES_without_its_movable_protons,_and_with_its_donors_numbered": "[O-:1]P([O-:2])(=[O:3])C(C)([O-:7])P([O-:4])([O-:5])=[O:6]"}, "about": "An equilibrium in water at 25 °C and infinite dilution, of the sort that decides what wet etches, cleans and polishes dissolve and keep in solution. A complex here has one central atom, and is given in its lowest form found, with whatever number of bound waters that has. Ions and ligands are crossed to fill series, so many of these species would really precipitate, polymerise or react further, or form too slowly to be seen, and none of that is considered.", "series": ["Binding of C₂H₄O₇P₂⁴⁻, to give M(III) with 1 × 1-hydroxyethane-1,1-diphosphonate, at a net charge of −1", "Binding of L, with a charge of −4, to give Mo(III) with 1 × L, at a net charge of −1", "Binding of C₂H₄O₇P₂⁴⁻, to give Mo(III) with n × 1-hydroxyethane-1,1-diphosphonate, at a net charge of +3 − 4n"], "method": {"solvent": "There are two models of the water, both inside a continuum. The fuller one gives each solute 12 explicit outer waters, beyond any that are bound to its centre. The other has no outer waters. The continuum has no hydrogen bonds, and hydrates small or highly charged ions too weakly, so without outer waters a reaction that neutralises charge is often too favourable by many powers of ten.", "structures": "The learned potential OrbMol-v2, with a cheap continuum and corrections from DFT, searched the number of bound waters, the donors, the protons' places, the shape and the conformation. The lowest forms were then relaxed in B3LYP-D4 by PySCF, in C-PCM water with SMD's radii, with def2-SVP on H to F, def2-TZVP on heavier atoms (less the main groups' f functions), and diffuse functions on N, chalcogens and halogens. They were ranked by their free energy in ωB97M-V, the main method, less 8 kJ/mol for each bound water, which is our estimate of its gain from outer waters. The lowest was given outer waters, as were any close second and any likely form with one or two more bound waters, which may last only among outer ones. The lowest of those was then taken, by that method and the potential's vibrations, or by DFT's own where those were in doubt. It's used in every method. The model with no outer waters uses the form from which that cluster was begun, which needn't be its own lowest. Except under its clusters, a species is described below as it is with no outer waters.", "outer_waters": "The learned potential searched about 250 arrangements of the outer waters on that form, and B3LYP-D4 relaxed the whole of the likeliest cluster in which the solute keeps its protons and ligands. Its vibrations are from one-sided differences of DFT's forces, less the potential's estimate of their anharmonic error. A solute X has the chemical potential of X(H₂O)₁₂, less that of (H₂O)₁₂ at a twelfth of the liquid's concentration. One minimum so stands for the liquid's many arrangements. Bound waters may come off as it relaxes, which leaves more than 12 outer ones, and those further ones are subtracted at water's own chemical potential. The solute's conformation isn't searched again among the waters, so it may keep an inner hydrogen bond that they would really open. A free ligand, or an ion with only water's ligands, usually has the mean of two or three independent searches. Any CCSD(T) value with outer waters is ωB97M-V's, plus what CCSD(T) changes in the reaction without them, in which each proton is for this counted as H₃O⁺ less H₂O. There is none if a species has another form among the waters.", "free_energies": "All methods share the terms for nuclear motion: a rigid rotor with B3LYP-D4's unscaled harmonic vibrations, from differences of its forces, with Grimme's free-rotor entropy for modes under about 100 cm⁻¹. Small imaginary wavenumbers, which waters' nearly free turns often give, count as real. The terms include the spin's multiplicity and the symmetry number, which for a complex and its clusters is that of its donors on the nearest ideal polyhedron, halved if it's chiral and its ligand isn't. A linear complex has the whole molecule's, if that is larger. Other forms, conformers and orbital degeneracy aren't counted. Solutes are at 1 mol/L, and water is the pure liquid.", "stand_ins": "So it searched again, with a closed-shell element standing in for the centre, for the outer waters of [Mo(H₂O)₆]³⁺, and for the forms and outer waters of [Mo(C₂H₅O₇P₂)(OH)(H₂O)₃]⁻. DFT relaxed both results with the real element, and the second was taken if it was clearly lower or a new form.", "energies": "Final energies are single points by PySCF, in the def2-TZVPD basis with density fitting, in SMD's continuum of water at 25 °C, with SMD18's radii for Br and I and at least 2 Å for each metal. Elements past Kr have def2's scalar-relativistic core potentials, and there is no other relativity, no spin–orbit coupling and no counterpoise correction. The second continuum is C-PCM, with 1.2 times the van der Waals radii (1.32 Å for H, and at least 2.4 Å for metals) and no surface tensions. The values in a vacuum are on the same structures. There most ions with two or more negative charges don't bind their last electrons, which only the basis holds in. Open shells are unrestricted. Several fillings of the centre's open shell were tried where its levels lie close. ", "water": "With outer waters, a water molecule's chemical potential is the step from (H₂O)₁₂ to (H₂O)₁₃, by the means of about 16 searches of each. Without them, it's that of one molecule in the continuum, at 55.34 mol/L.", "properties": "Charges, spins and Wiberg's bond orders are of ωB97M-V's orbitals in SMD, in intrinsic atomic orbitals that are built on the free atoms' Hartree–Fock orbitals. The frontier levels are that calculation's too, where the lowest empty one is often a diffuse state, and the dipole is about the centre of mass.", "tests": "Of 464 species that were searched again with twice the starts, 13 came out over 14 kJ/mol lower with outer waters, which is 2.5 powers of ten in a constant, and 13 as much higher. The largest fall was 25 kJ/mol. Of 925 searches of outer waters on ions that had several, 1 ended over 25 kJ/mol above their middle one, or the lower of two. Such a stray is left out, but wouldn't be noticed in a complex with a ligand, which nearly always has only one. In 189 reactions with no outer waters, ωB97M-V/def2-QZVPPD was 2.9 kJ/mol from the main method on average (4.2% of their free energies' mean size). In 189 reactions with no outer waters, ωB97M-V by Psi4 was 0.9 kJ/mol from the main method on average (1.3% of their free energies' mean size).", "runs": "The runs below include those on rival forms, whose warnings needn't apply to the forms that are used."}, "results": [{"model": "with 12 outer waters", "equation": "[Mo(H₂O)₆]³⁺ + C₂H₄O₇P₂⁴⁻ ⇌ [Mo(C₂H₄O₇P₂)(H₂O)₄]⁻ + 2 H₂O", "known_error": "Against 553 binding constants that were measured, or follow from measured constants, ωB97M-V's values with 12 outer waters were 2.5 powers of ten off on average (50% of their mean size), with a mean error of +1.8. The other methods' average misses were: PBE0-D3(BJ) 3.3, r²SCAN-D4 2.9, CCSD(T) 2.5 (on 131). Between like-charged cases that differ only in the ion or the ligand, the 2741 changes were off by 67% of their measured mean size, and 92% of the 1754 of a power of ten or more had the right sign. Within one oxidation state, the 2708 changes were off by 67% of their measured mean size, and 92% of the 1736 of a power of ten or more had the right sign. The check of ωB97M-V, whose marks were 2 powers of ten, 50% and 85%, was missed. For the 172 with a ligand that we class, like this one, as binding by two donors, the mean error was +2.3, with a standard deviation of 1.8. For the 6 with this case's charges, the mean error was +11.4, with a standard deviation of 2.8. For the 5 with this ligand, the mean error was +2.5, with a standard deviation of 1.8. Too few have this ion to give an error for those.", "scatter": "Independent searches of one solute's outer waters scatter by about 6 kJ/mol, which here is a standard deviation of about 1.3 in the value.", "log₁₀ K of binding": {"ωB97M-V": 21.5, "PBE0-D3(BJ)": 23.2, "r²SCAN-D4": 22.0}, "agreement": "The 3 methods agree in sign, and span 1.7, or 8% of ωB97M-V's value. They share the structures and the model of the water, whose errors aren't in that spread."}, {"model": "with no outer waters", "equation": "[Mo(H₂O)₆]³⁺ + C₂H₄O₇P₂⁴⁻ ⇌ [Mo(C₂H₅O₇P₂)(OH)(H₂O)₃]⁻ + 2 H₂O", "known_error": "Against 553 binding constants that were measured, or follow from measured constants, ωB97M-V's values with no outer waters were 9.3 powers of ten off on average (185% of their mean size), with a mean error of +9.3. The other methods' average misses were: PBE0-D3(BJ) 10.0, r²SCAN-D4 10.1, LC-ωPBE-D3(BJ) 10.4, CCSD(T) 9.1 (on 188). Between like-charged cases that differ only in the ion or the ligand, the 2741 changes were off by 121% of their measured mean size, and 93% of the 1754 of a power of ten or more had the right sign. Within one oxidation state, the 2708 changes were off by 120% of their measured mean size, and 93% of the 1736 of a power of ten or more had the right sign. The check of ωB97M-V, whose marks were 2 powers of ten, 50% and 85%, was missed. For the 172 with a ligand that we class, like this one, as binding by two donors, the mean error was +9.8, with a standard deviation of 4.6. For the 6 with this case's charges, the mean error was +37.6, with a standard deviation of 11.6. For the 5 with this ligand, the mean error was +17.5, with a standard deviation of 4.3. Too few have this ion to give an error for those.", "log₁₀ K of binding": {"ωB97M-V": 48.1, "PBE0-D3(BJ)": 50.7, "r²SCAN-D4": 50.9, "LC-ωPBE-D3(BJ)": 48.7}, "agreement": "The 4 methods agree in sign, and span 2.8, or 6% of ωB97M-V's value. They share the structures and the model of the water, whose errors aren't in that spread.", "in_another_continuum": {"ωB97M-V in C-PCM": 77.0}}], "free_energy's_parts_kJ_per_mol": {"ωB97M-V energy in a vacuum": -4739.3, "ωB97M-V SMD solvation": 4473.6, "B3LYP-D4 nuclear motion, with spin and symmetry": -8.7, "total with no outer waters": -274.4, "ωB97M-V change to the model with outer waters": 151.5, "total with 12 outer waters": -122.9}, "species": [{"species": "[Mo(H₂O)₆]³⁺", "spin": "quartet", "spins_tried": ["quartet"], "ωB97M-V_⟨S²⟩": 3.757, "coordination_number": 6, "shape": "octahedral", "bonds_to_the_centre": [{"donor": "H₂O", "B3LYP-D4_lengths_Å": [2.133, 2.134, 2.134, 2.136, 2.136, 2.136], "ωB97M-V_bond_orders": [0.38, 0.38, 0.38, 0.38, 0.38, 0.38]}], "ωB97M-V_charges_e": {"Mo": 1.62, "H₂O, on average": 0.23}, "ωB97M-V_spin_on_the_centre": 2.89, "most_positive_proton": {"on": "O", "ωB97M-V_charge_e": 0.454, "B3LYP-D4_bond_length_Å": 0.974}, "ωB97M-V_levels_eV": {"highest filled": -9.803, "lowest empty": 0.199}, "ωB97M-V_dipole_D": 5.13, "ωB97M-V_SMD_solvation_energy_kJ_per_mol": -1944.8, "B3LYP-D4_zero_point_energy_kJ_per_mol": 392.1, "symmetry_number": 24, "searched": {"relaxations by the learned potential": 264, "constitutions ranked by DFT": 4, "forms that DFT began to relax": 4}, "its_clusters_with_outer_waters": [{"hydrogen_bonds_given_to_the_outer_waters": 12, "hydrogen_bonds_taken_from_them": 3, "ωB97M-V_charge_on_them_e": 0.94, "B3LYP-D4_bonds_to_the_centre_Å": {"H₂O": [2.128, 2.128, 2.134, 2.15, 2.156, 2.162]}, "ωB97M-V_chemical_potential_less_that_with_no_outer_waters_kJ_per_mol": -83.3}, {"hydrogen_bonds_given_to_the_outer_waters": 12, "hydrogen_bonds_taken_from_them": 3, "ωB97M-V_charge_on_them_e": 0.89, "B3LYP-D4_bonds_to_the_centre_Å": {"H₂O": [2.122, 2.141, 2.144, 2.147, 2.154, 2.155]}, "ωB97M-V_chemical_potential_less_that_with_no_outer_waters_kJ_per_mol": -73.2}, {"hydrogen_bonds_given_to_the_outer_waters": 12, "hydrogen_bonds_taken_from_them": 3, "ωB97M-V_charge_on_them_e": 0.94, "B3LYP-D4_bonds_to_the_centre_Å": {"H₂O": [2.114, 2.132, 2.141, 2.143, 2.169, 2.171]}, "ωB97M-V_chemical_potential_less_that_with_no_outer_waters_kJ_per_mol": -76.7}]}, {"species": "C₂H₄O₇P₂⁴⁻", "spin": "singlet", "the_ligands'_movable_protons_are_on": {"alcohol O": 1}, "most_positive_proton": {"on": "O", "ωB97M-V_charge_e": 0.375, "B3LYP-D4_bond_length_Å": 0.977}, "ωB97M-V_most_negative_donor's_charge_e": -1.23, "ωB97M-V_levels_eV": {"highest filled": -8.536, "lowest empty": 1.24}, "ωB97M-V_dipole_D": 9.44, "ωB97M-V_SMD_solvation_energy_kJ_per_mol": -3119.6, "B3LYP-D4_zero_point_energy_kJ_per_mol": 216.3, "symmetry_number": 1, "searched": {"relaxations by the learned potential": 264, "constitutions ranked by DFT": 2, "forms that DFT began to relax": 5}, "its_clusters_with_outer_waters": [{"hydrogen_bonds_given_to_the_outer_waters": 0, "hydrogen_bonds_taken_from_them": 15, "ωB97M-V_charge_on_them_e": -1.2, "ωB97M-V_chemical_potential_less_that_with_no_outer_waters_kJ_per_mol": -110.8}, {"hydrogen_bonds_given_to_the_outer_waters": 0, "hydrogen_bonds_taken_from_them": 14, "ωB97M-V_charge_on_them_e": -1.15, "ωB97M-V_chemical_potential_less_that_with_no_outer_waters_kJ_per_mol": -105.7}, {"hydrogen_bonds_given_to_the_outer_waters": 0, "hydrogen_bonds_taken_from_them": 15, "ωB97M-V_charge_on_them_e": -1.21, "ωB97M-V_chemical_potential_less_that_with_no_outer_waters_kJ_per_mol": -111.9}]}, {"species": "[Mo(C₂H₅O₇P₂)(OH)(H₂O)₃]⁻", "spin": "quartet", "spins_tried": ["quartet"], "ωB97M-V_⟨S²⟩": 3.758, "coordination_number": 6, "shape": "octahedral", "opposite_each_other": ["H₂O and OH", "H₂O and phosphoryl O of C₂H₅O₇P₂", "H₂O and phosphoryl O of C₂H₅O₇P₂"], "bonds_to_the_centre": [{"donor": "phosphoryl O of C₂H₅O₇P₂", "B3LYP-D4_lengths_Å": [2.066, 2.088], "ωB97M-V_bond_orders": [0.51, 0.47]}, {"donor": "OH", "B3LYP-D4_lengths_Å": [2.066], "ωB97M-V_bond_orders": [0.53]}, {"donor": "H₂O", "B3LYP-D4_lengths_Å": [2.198, 2.199, 2.208], "ωB97M-V_bond_orders": [0.31, 0.3, 0.29]}], "ωB97M-V_charges_e": {"Mo": 1.45, "C₂H₅O₇P₂": -2.38, "H₂O, on average": 0.14, "OH": -0.5}, "ωB97M-V_spin_on_the_centre": 2.83, "the_ligands'_movable_protons_are_on": {"alcohol O": 1, "phosphoryl O": 1}, "most_positive_proton": {"on": "O", "ωB97M-V_charge_e": 0.442, "B3LYP-D4_bond_length_Å": 0.972}, "ωB97M-V_levels_eV": {"highest filled": -7.963, "lowest empty": 0.604}, "ωB97M-V_dipole_D": 30.4, "ωB97M-V_SMD_solvation_energy_kJ_per_mol": -529.2, "B3LYP-D4_zero_point_energy_kJ_per_mol": 481.8, "symmetry_number": 1, "searched": {"relaxations by the learned potential": 616, "constitutions ranked by DFT": 64, "forms that DFT began to relax": 18}, "other_forms": [{"form": "[Mo(C₂H₄O₇P₂)(H₂O)₄]⁻", "spin": "quartet", "shape": "octahedral", "donors": {"phosphoryl O of C₂H₄O₇P₂": 2, "H₂O": 4}, "the_ligands'_movable_protons_are_on": {"alcohol O": 1}, "free_energy_above_it_with_no_outer_waters_kJ_per_mol": {"ωB97M-V": 5.5, "PBE0-D3(BJ)": 5.3, "r²SCAN-D4": 5.4, "LC-ωPBE-D3(BJ)": 4.6}}, {"form": "[Mo(C₂H₄O₇P₂)(H₂O)₃]⁻", "spin": "quartet", "shape": "octahedral", "donors": {"phosphoryl O of C₂H₄O₇P₂": 2, "alcohol O of C₂H₄O₇P₂": 1, "H₂O": 3}, "the_ligands'_movable_protons_are_on": {"phosphoryl O": 1}, "free_energy_above_it_with_no_outer_waters_kJ_per_mol": {"ωB97M-V": 6.9, "PBE0-D3(BJ)": 6.9, "r²SCAN-D4": 10.1, "LC-ωPBE-D3(BJ)": 6.0}}], "B3LYP-D4_harmonic_wavenumbers_cm⁻¹": "14 36 83 91 106 109 115 120 151 164 170 184 206 219 228 248 254 263 271 276 297 305 334 349 352 361 374 385 400 412 424 442 455 463 476 487 518 531 556 568 591 638 644 679 736 788 885 910 935 968 976 1008 1058 1072 1096 1134 1138 1172 1328 1378 1382 1436 1441 1582 1583 1586 2351 2718 3037 3122 3138 3621 3727 3728 3784 3786 3799 3802", "B3LYP-D4_atoms_Å": "Mo 0.000 0.000 0.000; O 1.328 -0.932 1.279; P 1.035 -1.259 2.783; O 2.190 -2.002 3.412; O -0.336 -1.918 2.897; C 0.988 0.377 3.700; C -0.002 0.296 4.868; O 2.313 0.630 4.207; P 0.541 1.803 2.607; O -0.491 1.277 1.577; O 0.065 2.958 3.426; O 1.850 2.185 1.796; H 0.102 1.187 5.504; H 0.202 -0.597 5.479; H -1.040 0.240 4.512; O -1.424 1.015 -1.348; O -1.570 -1.356 0.727; O 0.470 -1.406 -1.624; O 1.459 1.352 -0.562; H 2.757 -0.239 4.242; H -1.036 1.651 -1.973; H -2.031 0.463 -1.869; H -1.199 -1.690 1.621; H -1.742 -2.139 0.180; H 1.102 -2.111 -1.400; H 0.787 -1.020 -2.458; H 2.238 0.941 -0.966; H 1.806 1.885 0.800", "forms_compared_with_outer_waters": {"about": "Each is from its own search, and as DFT left it. Their free energies are by ωB97M-V and the learned potential's vibrations, and are unsure by about 10 kJ/mol. ", "forms": [{"form": "[Mo(C₂H₄O₇P₂)(H₂O)₄]⁻", "spin": "quartet", "shape": "octahedral", "donors": {"phosphoryl O of C₂H₄O₇P₂": 2, "H₂O": 4}, "the_ligands'_movable_protons_are_on": {"alcohol O": 1}, "free_energy_kJ_per_mol": 0}, {"form": "[Mo(C₂H₅O₇P₂)(OH)(H₂O)₃]⁻", "spin": "quartet", "shape": "octahedral", "donors": {"phosphoryl O of C₂H₅O₇P₂": 2, "H₂O": 3, "OH": 1}, "the_ligands'_movable_protons_are_on": {"phosphoryl O": 1, "alcohol O": 1}, "free_energy_kJ_per_mol": 15}]}, "its_clusters_with_outer_waters": [{"its_form_in_this_cluster": {"form": "[Mo(C₂H₄O₇P₂)(H₂O)₄]⁻", "spin": "quartet", "shape": "octahedral", "donors": {"phosphoryl O of C₂H₄O₇P₂": 2, "H₂O": 4}, "the_ligands'_movable_protons_are_on": {"alcohol O": 1}}, "hydrogen_bonds_given_to_the_outer_waters": 5, "hydrogen_bonds_taken_from_them": 9, "ωB97M-V_charge_on_them_e": -0.16, "B3LYP-D4_bonds_to_the_centre_Å": {"phosphoryl O of C₂H₄O₇P₂": [2.075, 2.091], "H₂O": [2.149, 2.158, 2.16, 2.186]}, "ωB97M-V_chemical_potential_less_that_with_no_outer_waters_kJ_per_mol": -53.8}], "the_first_cluster's_B3LYP-D4_atoms_Å": "Mo 0.000 0.000 0.000; O 1.167 -0.626 1.618; P 0.684 -0.579 3.110; O 1.688 -1.248 4.024; O -0.738 -1.126 3.194; C 0.674 1.211 3.628; C -0.318 1.409 4.779; O 2.013 1.522 4.069; P 0.290 2.360 2.210; O -0.636 1.525 1.256; O -0.486 3.553 2.737; O 1.589 2.708 1.504; H -0.208 2.420 5.194; H -0.128 0.678 5.581; H -1.354 1.284 4.436; O -1.255 0.631 -1.641; O -1.620 -1.194 0.754; O 0.658 -1.627 -1.303; O 1.575 1.321 -0.658; H 2.339 0.747 4.561; H -0.877 1.416 -2.119; H -2.200 0.859 -1.389; H -1.428 -1.293 1.739; H -1.655 -2.100 0.348; H 1.488 -2.162 -1.062; H 0.733 -1.403 -2.245; H 2.465 0.920 -0.889; H 1.719 1.942 0.136; O 4.351 -1.439 3.727; H 3.368 -1.382 3.875; H 4.606 -2.316 4.051; O -3.318 1.389 1.758; H -3.449 2.265 2.185; H -2.339 1.352 1.644; O 2.573 3.980 5.291; H 1.842 4.562 4.984; H 2.370 3.111 4.884; O 2.724 -3.058 -0.626; H 3.222 -2.484 0.013; H 3.335 -3.218 -1.362; O 0.175 2.698 -2.612; H 0.542 2.602 -3.504; H 0.860 2.333 -2.008; O -3.728 1.240 -0.906; H -4.341 0.509 -1.076; H -3.673 1.313 0.086; O -1.800 -2.058 5.498; H -1.603 -3.006 5.506; H -1.391 -1.725 4.658; O 3.977 0.314 -1.147; H 4.043 -0.256 -0.340; H 3.997 -0.302 -1.895; O 3.716 -1.211 1.063; H 2.787 -0.946 1.292; H 4.144 -1.348 1.940; O -1.384 -3.491 -0.626; H -0.666 -3.016 -1.094; H -2.073 -3.631 -1.294; O -3.135 3.851 3.041; H -3.383 4.621 2.508; H -2.151 3.763 2.925; O 0.449 5.515 4.297; H -0.227 5.644 4.979; H 0.090 4.791 3.715"}], "run_times": ["a search by a learned potential (OrbMol-v2, with a cheap continuum), with single points by B3LYP-D4 in C-PCM water in PySCF, 2 runs (3 to 19 atoms): 18 to 160 s each on 8 vCPUs (AMD EPYC).", "relaxation of the likeliest forms by B3LYP-D4 in C-PCM water, in PySCF, 2 runs (15 to 19 atoms): 290 to 344 s each on 8 vCPUs (AMD EPYC).", "a search by a learned potential (OrbMol-v2, with a cheap continuum), with single points and forces by B3LYP-D4 in C-PCM water in PySCF (19 atoms): 157 s on 8 vCPUs (AMD EPYC).", "relaxation of the likeliest forms by B3LYP-D4 in C-PCM water, in PySCF (3 atoms): 17 s on 4 vCPUs (AMD EPYC).", "vibrations by B3LYP-D4 in C-PCM water, in PySCF (3 atoms): 5 s on 4 vCPUs (AMD EPYC).", "def2-TZVPD single points in PySCF, in four functionals in SMD water, and in ωB97M-V also in C-PCM and a vacuum, 7 runs (3 to 19 atoms): 11 to 615 s each on 4 vCPUs (AMD EPYC, Intel Xeon).", "vibrations by B3LYP-D4 in C-PCM water, in PySCF, 2 runs (15 to 19 atoms): 218 to 240 s each on 16 vCPUs (AMD EPYC).", "a search of outer waters by a learned potential (OrbMol-v2, with a cheap continuum), 8 runs (51 to 64 atoms): 555 to 1,430 s each on 32 vCPUs (AMD EPYC, Intel Xeon).", "relaxation with outer waters by B3LYP-D4 in C-PCM water, in PySCF, 9 runs (51 to 55 atoms): 835 to 1,481 s each on 16 vCPUs (AMD EPYC, Intel Xeon).", "a search of outer waters by a learned potential (OrbMol-v2, with a cheap continuum), with a closed-shell stand-in for the centre, 5 runs (55 to 64 atoms): 1,571 to 2,205 s each on 32 vCPUs (AMD EPYC).", "vibrations with outer waters by B3LYP-D4 in C-PCM water, in PySCF, 22 runs (51 to 64 atoms): 1,429 to 4,958 s each on 32 vCPUs (AMD EPYC, Intel Xeon).", "def2-TZVPD single points in PySCF, in three functionals in SMD water, 3 runs (55 atoms): 1,225 to 1,323 s each on 16 vCPUs (AMD EPYC).", "a search by a learned potential (OrbMol-v2, with a cheap continuum), with single points by B3LYP-D4 in C-PCM water in PySCF (15 atoms): 89 s on 16 vCPUs (Intel Xeon).", "def2-TZVPD single points in PySCF, in three functionals in SMD water, 5 runs (51 to 64 atoms): 578 to 2,369 s each on 32 vCPUs (AMD EPYC, Intel Xeon).", "a search by a learned potential (OrbMol-v2, with a cheap continuum), with single points and forces by B3LYP-D4 in C-PCM water in PySCF (31 atoms): 2,033 s on 16 vCPUs (AMD EPYC).", "relaxation of the likeliest forms by B3LYP-D4 in C-PCM water, in PySCF, 2 runs (28 atoms): 1,765 to 2,902 s each on 16 vCPUs (AMD EPYC).", "a search by a learned potential (OrbMol-v2, with a cheap continuum and a closed-shell stand-in for the centre), with single points and forces by B3LYP-D4 in C-PCM water in PySCF (31 atoms): 3,233 s on 16 vCPUs (AMD EPYC).", "def2-TZVPD single points in PySCF, in four functionals in SMD water, and in ωB97M-V also in C-PCM and a vacuum, 8 runs (25 to 28 atoms): 990 to 1,913 s each on 8 vCPUs (AMD EPYC, Intel Xeon).", "vibrations by B3LYP-D4 in C-PCM water, in PySCF, 3 runs (25 to 28 atoms): 1,200 to 2,102 s each on 32 vCPUs (AMD EPYC, Intel Xeon).", "relaxation with outer waters by B3LYP-D4 in C-PCM water, in PySCF, 4 runs (64 atoms): 3,059 to 4,251 s each on 32 vCPUs (AMD EPYC, Intel Xeon)."]}